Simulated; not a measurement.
{"formula": "Cu3CrTe2S2", "space_group": "Cmm2", "property": "band gap", "method": {"name": "HSE06, without phonons or spin–orbit coupling", "program": "dft", "known_error": "In our tests HSE06 left no gap in two magnets that are measured to have one of about 1 eV or more."}, "notes": ["The calculation keeps the crystal's symmetry, so it could miss a gap that needs orbitals or charges to order, or atoms to pair.", "The remaining notes are on the crystal's structure and ground state.", "Without a U, r²SCAN can turn an insulating sulfide or selenide with moments into a metal, as r²SCAN did GaV₄S₈ in our tests, though most such metals had no gap in HSE06 either.", "r²SCAN can give a metal moments that are too large, or that the real one lacks, and can choose the wrong order."], "caution": "The crystal's structure or ground state is in some doubt; see the notes after the results.", "values": {"band_gap_eV": 0.0}, "structure": {"cell": {"a": 7.803, "b": 8.114, "c": 5.682}, "sites": [["Cu", "2a", 0, 0, 0], ["Cu", "4c", 0.25, 0.25, 0.4558], ["Cr", "2a", 0, 0, 0.4787], ["Te", "4d", 0.2663, 0, 0.738], ["S", "4e", 0, 0.2206, 0.2518]], "relaxed_in": "r²SCAN", "starting_structure": "a calculated one, made by putting other elements into a structure from the Materials Project or the Crystallography Open Database and relaxing it with the learned potential PET-OMat"}, "ground_state": {"method": "r²SCAN", "program": "dft", "energy_above_hull_meV_per_atom": 116, "band_gap_eV": 0.0, "band_gap_with_spin_orbit_eV": 0.0, "magnetic_order": "antiferromagnetic"}, "notes_on_the_results": {"notes": ["The remaining notes are on the crystal's structure and ground state.", "In its magnetic order, a distortion strains the crystal by up to 0.8%, which is averaged out in the structure that is given."]}, "run_times": {"this_property": ["HSE06 single point with band energies, 2 runs (16 atoms, 60 k-points, bands at 7 k-points, spin-polarised): 2.3 min each on 32 vCPUs (AMD EPYC).", "PBEsol+U single point, 2 runs (16 atoms, 8 k-points, spin-polarised): 13 to 14 s each on 4 vCPUs (AMD EPYC).", "PBEsol+U search for the lowest filling of the orbitals (16 atoms, 8 k-points, spin-polarised, light settings): 17 s on 4 vCPUs (AMD EPYC).", "Together these used 2.5 vCPU-hours."]}}